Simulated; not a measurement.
{"formula": "ScAuIn", "space_group": "P6_3/mmc", "property": "orbital make-up of the electronic states", "method": {"name": "r²SCAN, with Löwdin's projections of the states", "program": "our DFT code", "known_error": "In our tests on 61 crystals, our DFT code and VASP agreed within 0.05 eV on a centre and 1 point on a share nine times in ten, but another choice of orbitals often changes a share by 10 to 60% of itself, and typically moves a centre by 0.1 eV, or by 0.3 for an early metal's d and 0.7 for a metal's p."}, "notes": ["Our DFT code projects the states on free atoms' orbitals, made orthogonal by Löwdin's method, and our own script averages over energy, so counts and shares are approximate.", "A shell's centre is the mean energy of the middle 80% of its filled states, over all its element's atoms, and its marks are the means around their 10% and 90% points. Its count includes its share of the bonds, so a formally empty shell has one too.", "Energies are from the Fermi level, and states are counted down to −12 eV, or −17 for Sc 3d, In 5s and In 5p. A shell may have gaps between its marks, so its centre is a mean and needn't be a level. Weight in a distant band can pull a mark far out, and the centre too.", "Densities of states are of both spins, and are converged to about 5%, except beside narrow peaks and in dips. Those at the Fermi level are averaged over about 0.1 eV, so beside a steep edge they take in its tail.", "The rest of the states lies in shells that aren't named, such as most elements' outer s, or in no orbital, as between the atoms. Most metals' empty p shells aren't projected on, so their neighbours' counts and shares take in part of that weight.", "The d shell of Sc is wide enough to take in part of the neighbours' states, so its weight in the filled states and at the Fermi level can be too high.", "These states are calculated without spin–orbit coupling, which would split Au 5d and In 5p."], "caution": "The crystal's structure or ground state is in some doubt; see the notes after the results.", "structure": {"cell": {"a": 4.81, "c": 6.038}, "sites": [["Sc", "2c", "1/3", "2/3", 0.25], ["Au", "2d", "1/3", "2/3", 0.75], ["In", "2a", 0, 0, 0]], "relaxed_in": "r²SCAN", "starting_structure": "a calculated one from the Alexandria database"}, "values": {"filled_shells": {"Sc 3d": {"electrons_per_atom": 1.9, "centre_eV": -2.35, "lower_mark_eV": -5.9, "upper_mark_eV": -0.3}, "Au 5d": {"electrons_per_atom": 9.6, "centre_eV": -5.3, "lower_mark_eV": -5.9, "upper_mark_eV": -4.3}, "In 5s": {"electrons_per_atom": 1.2, "centre_eV": -6.06, "lower_mark_eV": -8.7, "upper_mark_eV": -2.0}, "In 5p": {"electrons_per_atom": 2.5, "centre_eV": -3.37, "lower_mark_eV": -7.0, "upper_mark_eV": -0.7}}, "states_at_the_fermi_level_per_eV_per_atom": 0.45, "mean_states_per_eV_per_atom_in_ranges_from_the_fermi_level": {"−1.5 to 0 eV": 0.46, "−0.3 to 0 eV": 0.41, "0 to 0.3 eV": 0.52, "0 to 1.5 eV": 0.53}, "shares_at_the_fermi_level_percent": {"Sc 3d": 57, "In 5p": 22, "Au 5d": 6, "In 5s": 4, "the rest": 12}, "states_at_the_fermi_level_per_eV_per_atom_of_its_element": {"Sc 3d": 0.77, "Au 5d": 0.085, "In 5s": 0.051, "In 5p": 0.29}}, "ground_state": {"method": "r²SCAN", "program": "our DFT code", "energy_above_hull_meV_per_atom": 55, "magnetic_order": "none"}, "notes_on_the_results": {"notes": ["Within 1.5 eV of the Fermi level the density of states, per eV and atom and averaged over about 0.1 eV, is highest (1.14) at the upper end of that range. Within 1.5 eV of the Fermi level it is lowest (0.31) at +0.75 eV.", "The remaining notes are on the crystal's structure and ground state.", "The crystal lies 55 meV per atom above another structure of this formula, one built by analogy with a form of ScAuAl, in space group P-62c."]}, "run_times": {"this_property": ["Our DFT code, r²SCAN single point with density of states (6 atoms, 486 k-points, 2,816-point k-mesh for the density of states): 16 s on 4 vCPUs (AMD EPYC)."]}}